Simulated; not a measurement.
{"formula": "Tl3Ce3NpS8", "space_group": "R-3m", "property": "band gap", "method": {"name": "HSE06, without phonons or spin–orbit coupling", "program": "dft", "known_error": "We have no test on such magnets, and in our tests on four magnetic dioxides of actinides HSE06 missed the measured gap by 0.3 eV on average."}, "notes": ["The least direct gap is taken within one spin.", "Spin–orbit coupling, which is left out, splits a partly filled f shell, and may change this gap markedly.", "Coordinates of k are in the reciprocal axes of the conventional cell.", "The remaining notes are on the crystal's structure and ground state.", "r²SCAN leaves the 4f electron of trivalent Ce at the Fermi level, which can make an insulator a metal. A partly filled 4f shell has several states in r²SCAN, and a calculation can end in one that is up to 0.1 eV per atom above the lowest.", "A partly filled 5f shell has several states in r²SCAN, and a calculation can end in one that is up to 0.1 eV per atom above the lowest, with another gap and another ranking of the magnetic orders.", "The ground state's moments on neptunium are the spins alone, without the orbital moments that spin–orbit coupling brings. The real moments on neptunium, and their order, may be quite different, or they may vanish.", "r²SCAN puts the filled 5f levels of neptunium too high and the empty ones too low, so the real gap may be much wider than r²SCAN's.", "r²SCAN+rVV10 can choose the wrong magnetic order, or give one to a crystal that really has none."], "caution": "Some of these results are doubtful; see the notes after them.", "structure": {"cell": {"a": 8.318, "c": 22.163}, "sites": [["Tl", "9d", 0.5, 0, 0.5], ["Ce", "9e", 0.5, 0, 0], ["Np", "3a", 0, 0, 0], ["S", "6c", 0, 0, 0.2648], ["S", "18h", 0.1588, 0.8412, 0.0661]], "relaxed_in": "r²SCAN+rVV10", "starting_structure": "a calculated one from the Alexandria database"}, "values": {"band_gap_eV": 1.9, "gap_type": "between opposite spins", "valence_top_at": "zone-boundary point k = (0, 0, 1.5)", "conduction_bottom_at": "zone-boundary point k = (0.5, 0, 0.5)", "least_direct_gap_eV": 2.24, "least_direct_gap_at": "zone-boundary point k = (0, 0, 1.5)", "band_gap_with_spin_orbit_eV": null}, "ground_state": {"method": "r²SCAN+rVV10", "program": "dft", "energy_above_hull_meV_per_atom": 43, "band_gap_eV": 0.08, "band_gap_with_spin_orbit_eV": 0.07, "magnetic_order": "ferrimagnetic"}, "notes_on_the_results": {"notes": ["The valence top is in the minority spin, and the conduction bottom in the other.", "HSE06's state is the lower of two that were found with the d or f orbitals filled differently, by 9 meV per atom.", "HSE06 with spin–orbit coupling isn't set up here for magnets. The change that the coupling makes in r²SCAN+rVV10 would leave a gap of 1.89 eV, but what it does to this partly filled shell there needn't hold in HSE06.", "The remaining notes are on the crystal's structure and ground state.", "Against the structure on which the magnetic orders were first compared, the lowest one's relaxation shifts atoms by up to 0.09 Å."]}, "run_times": {"this_property": ["HSE06 single point with band energies, 2 runs (15 atoms, 16 k-points, bands at 4 k-points, spin-polarised): 6.3 to 34 min each on 16 vCPUs (Intel Xeon).", "PBEsol+U single point, 2 runs (15 atoms, 9 k-points, spin-polarised): 19 s to 3.1 min each on 4 vCPUs (Intel Xeon).", "PBEsol+U search for the lowest filling of the orbitals (15 atoms, 9 k-points, spin-polarised, light settings): 2.6 min on 4 vCPUs (Intel Xeon).", "Together these used 11 vCPU-hours."]}}